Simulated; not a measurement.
{"formula": "Ra2Au", "space_group": "Pnnm", "property": "Mössbauer parameters", "of": {"nucleus": "197Au"}, "method": {"name": "r²SCAN", "program": "dft", "known_error": "Those of linear gold(I) were 11 to 38% too small, and those of square-planar gold(III) up to 1.9 mm/s off, most of all where the measured one is near zero."}, "notes": ["Spin–orbit coupling is left out, which can move the gradients at and beside Au. In our tests it moved some heavy elements' by next to nothing, and Bi's in Bi₂Se₃ by over half.", "The line was fitted to shifts from −1.47 to +2.45 mm/s, so one outside that range may be further off.", "The remaining notes are on the crystal's structure and ground state.", "Nearly all the compounds of Ra from which the hull is built are copies of like elements' compounds, so a missing competing phase is likelier than usual."], "structure": {"cell": {"a": 7.928, "b": 8.135, "c": 4.968}, "sites": [["Ra", "4g", 0.2808, 0.315, 0], ["Au", "2a", 0, 0, 0]], "relaxed_in": "r²SCAN", "starting_structure": "a guess, made by putting other elements into another crystal's structure, with its cell estimated from like compounds, by learned potentials and a fit to DFT's volumes"}, "values": {"sites": {"Au": {"isomer_shift_mm_per_s": null, "quadrupole_splitting_mm_per_s": -0.18, "Vzz_1e21_V_per_m2": -1.7, "asymmetry": 0.26, "Vzz_axis": "towards a neighbouring Ra"}}}, "ground_state": {"method": "r²SCAN", "program": "dft", "energy_above_hull_meV_per_atom": 0, "magnetic_order": "none"}, "notes_on_the_results": {"notes": ["The parameters are for atoms at rest. Velocities are for the γ ray of 77.3 keV. The splitting has the sign of eQVzz, for the ground level's tabulated quadrupole moment Q of +547 mb (Stone, IAEA, INDC(NDS)-0833, 2021).", "At Au the isomer shift comes out as +8.52 mm/s.", "By Löwdin's projections in the DFT code, Au's d orbitals hold 9.72 electrons, and dxy + dx²−y² − (dxz + dyz)/2 − dz² is 0.00, with z along the axis of Vzz. These counts move charge from anions to cations, so they compare only between sites with like neighbours, and to about 0.03 electron. A positive imbalance makes Vzz more positive, but uneven p orbitals, which aren't counted, often outweigh it.", "The isomer shift is against a source in Pt, from the density at the nucleus by a straight line that is fitted to the measured shifts of 12 sites. It misses those by nearly a fifth of their range, so the shift isn't given as a value."]}, "run_times": {"this_property": ["r²SCAN single point with electric field gradients (6 atoms, 1,248 k-points): 1.9 min on 4 vCPUs (Intel Xeon).", "r²SCAN single point with electric field gradients on a coarser k-mesh as a check (6 atoms, 600 k-points): 62 s on 4 vCPUs (Intel Xeon).", "r²SCAN single point (6 atoms, 300 k-points): 77 s on 4 vCPUs (Intel Xeon).", "Together these used 17 vCPU-minutes."]}}